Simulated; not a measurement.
{"formula": "RbMgF3", "space_group": "Pm-3m", "property": "orbital make-up of the electronic states", "method": {"name": "r²SCAN, with Löwdin's projections of the states", "program": "our DFT code", "known_error": "In our tests on 61 crystals, our DFT code and VASP agreed within 0.05 eV on a centre and 1 point on a share nine times in ten, but another choice of orbitals often changes a share by 10 to 60% of itself, and typically moves a centre by 0.1 eV, or by 0.3 for an early metal's d and 0.7 for a metal's p."}, "notes": ["Our DFT code projects the states on free atoms' orbitals, made orthogonal by Löwdin's method, and our own script averages over energy, so counts and shares are approximate.", "A shell's centre is the mean energy of the middle 80% of its filled states, over all its element's atoms, and its marks are the means around their 10% and 90% points. Its count includes its share of the bonds, so a formally empty shell has one too.", "What a shell has below the lowest energy that is counted, as in the 2s bands of N, O and F, is left out, so its count can be short.", "Energies are from the valence-band top, and states are counted down to −12 eV, or −17 for Rb 4p. A shell may have gaps between its marks, so its centre is a mean and needn't be a level. Weight in a distant band can pull a mark far out, and the centre too.", "The shares of the highest filled and the lowest empty state are means over any states that are degenerate with them. Those within 0.3 eV can differ, since a flatter band nearby can outweigh that state.", "These states are calculated without spin–orbit coupling, which would split Rb 4p.", "The remaining notes are on the crystal's structure and ground state.", "The gap of a halide in r²SCAN is typically 25 to 35% too narrow, by our tests."], "caution": "Some of these results are doubtful; see the notes after them.", "structure": {"cell": {"a": 4.06}, "sites": [["Rb", "1a", 0, 0, 0], ["Mg", "1b", 0.5, 0.5, 0.5], ["F", "3c", 0, 0.5, 0.5]], "relaxed_in": "r²SCAN", "starting_structure": "a calculated one from the Materials Project"}, "values": {"filled_shells": {"Rb 4p": {"electrons_per_atom": 6.0, "centre_eV": -6.28, "lower_mark_eV": -6.5, "upper_mark_eV": -5.3}, "F 2p": {"electrons_per_atom": 5.8, "centre_eV": -1.05, "lower_mark_eV": -2.5, "upper_mark_eV": -0.2}}, "shares_within_0.3_eV_of_the_valence_band_top_percent": {"F 2p": 98, "the rest": 2}, "shares_within_0.3_eV_of_the_conduction_band_bottom_percent": {"F 2p": 1, "the rest": 99}, "shares_of_the_highest_filled_state_percent": {"F 2p": 100}, "shares_of_the_lowest_empty_state_percent": {"the rest": 100}}, "ground_state": {"method": "r²SCAN", "program": "our DFT code", "energy_above_hull_meV_per_atom": 0, "magnetic_order": "none"}, "notes_on_the_results": {"notes": ["The highest energy at which Rb 4p holds most of the states is −5.97 eV, and the next band begins 2.30 eV above that.", "The rest of the states lies in shells that aren't named, such as most elements' outer s, or in no orbital, as between the atoms. At the conduction-band bottom it is so large that the named shells are a poor description. Most metals' empty p shells aren't projected on, so their neighbours' counts and shares take in part of that weight."]}, "run_times": {"this_property": ["Our DFT code, r²SCAN single point with density of states (5 atoms, 6×6×6 k-mesh, 14×14×14 k-mesh for the density of states): 6 s on 4 vCPUs (AMD EPYC)."]}}